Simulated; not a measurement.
{"formula": "TaVO5", "space_group": "Pnma", "property": "core-level binding energy in X-ray photoemission", "of": {"line": "V 2p3/2"}, "method": {"name": "HSE06 without the valence electrons' spin–orbit coupling, with a core electron taken out of one atom in a supercell of 56 atoms, and the valence electrons relaxed (ΔSCF)", "program": "dft", "known_error": "In our tests without moments, this calculation in HSE06 put 15 measured lines of elements past Ti too low by 0.4 to 2.8 eV, so only differences between one element's crystals should be set against measurements."}, "notes": ["The hole leaves the supercell charged. The DFT code adds 0.47 eV for its periodic images, with the electrons' permittivity of 4.3 to 4.5 that it gives in r²SCAN.", "Counted from the valence band's top, an energy tells as much of that top as of the atom's charge, and a spectrum that is counted from the Fermi level would lie higher.", "The energies are the calculation's own, with no measured line to set their scale. In the supercell, the DFT code's search for a lower state of the electrons was off. Satellites, vibrations and surfaces are left out.", "The remaining notes are on the crystal's structure and ground state.", "In our tests on thirteen oxides of pentavalent V, the gap in r²SCAN was from 13% narrower than the measured one to 30% wider, and more often wider."], "structure": {"cell": {"a": 11.896, "b": 5.549, "c": 6.975}, "sites": [["Ta", "4c", 0.0586, 0.25, 0.1573], ["V", "4c", 0.3456, 0.25, 0.9701], ["O", "4a", 0, 0, 0], ["O", "4c", 0.2046, 0.25, 0.0276], ["O", "4c", 0.4233, 0.25, 0.1767], ["O", "8d", 0.1238, -0.0006, 0.3417]], "relaxed_in": "r²SCAN", "starting_structure": "a measured one from the Crystallography Open Database"}, "values": {"binding_energy_from_the_valence_band_top_eV": 514.33, "counted_from": "the valence band's top"}, "ground_state": {"method": "r²SCAN", "program": "dft", "energy_above_hull_meV_per_atom": 0, "magnetic_order": "none"}, "notes_on_the_results": {"notes": ["The same calculation in plain r²SCAN gives 517.34 eV. Part of that difference is the core's own, and alike in all of the element's crystals."]}, "run_times": {"this_property": ["HSE06 single point (28 atoms, 8 k-points): 45 s on 16 vCPUs (AMD EPYC).", "r²SCAN DFPT permittivity and Born charges with their ground state (28 atoms, 48 k-points, 192-point k-mesh for the field's response in a reduced basis): 3.3 min on 16 vCPUs (AMD EPYC).", "pydefect, image-charge correction: 2 s on 4 vCPUs (Intel Xeon).", "HSE06 ΔSCF core-level binding energy from a ground state and a spin-polarised core-hole run (56 atoms, 4 k-points): 16 min on 16 vCPUs (AMD EPYC).", "r²SCAN single point (28 atoms, 8 k-points): 6 s on 4 vCPUs (AMD EPYC).", "r²SCAN ΔSCF core-level binding energy from a ground state and a spin-polarised core-hole run (56 atoms, 4 k-points): 24 s on 16 vCPUs (AMD EPYC).", "Together these used 5.4 vCPU-hours."]}}